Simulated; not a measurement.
{"formula": "Ge4SeS3", "space_group": "P-1", "property": "a dopant's or impurity's charge states, levels and formation energy", "of": {"defect": "interstitial Ar"}, "series": ["Guests between the atoms in Ge4SeS3 (P-1)", "Ar between the atoms in different crystals"], "results": {"r²SCAN+rVV10": {"method": {"name": "r²SCAN+rVV10 supercell at one k-point, searched from several starting structures in PBEsol, corrected for its size, and set against HSE06's band edges", "program": "VASP 6.6.1 for the supercells and the alignment of the band edges, and our DFT code for the host's permittivities, gap in HSE06 and competing phases, with our own scripts for the search, the relaxations and the size correction", "known_error": "As it's run here, against 10 measured levels of interstitials (all in Si or Ge), this method was 0.08 eV off on average, or 7% of the gap (18% at worst), where guessing mid-gap is 27% off. Any that it didn't find in the gap (2) count as at its edge. That passed our mark. The tests of the method as it's run here weren't blind: the calculation, and our rules for which values count, were refined after results on those cases had been seen, though nothing was fitted to them. Formation energies were checked only for 8 interstitial 3d metals in Si, and were 0.43 eV (16%) from measured ones on average, and mostly too low.", "formation_energies": "They are VASP's, and aren't shifted to our DFT code's, since no repeat in that code gave one. Only one of the host's elements is set by our DFT code's formation energy of the host. VASP's PAW files here are lighter, and on 247 binary compounds such files' formation energies differed from our DFT code's by 2% on average, but by up to 0.6 eV an ion in oxides."}, "values": {"stable_charges": null, "transition_levels": null, "formation_energy_with_fermi_level_at_valence_band_top_eV": null, "formation_energy_with_fermi_level_in_mid_gap_eV": null}}, "HSE06": {"method": {"name": "HSE06 supercell at one k-point, with the atoms relaxed from where r²SCAN+rVV10 left them after a search in PBEsol, and corrected for its size", "program": "Our DFT code, after the semilocal runs in VASP 6.6.1, with our own scripts for the search, the relaxations and the size correction", "known_error": "As it's run here, against 9 measured levels of interstitials (all in Si or Ge), this method was 0.13 eV off on average, or 12% of the gap (28% at worst), where guessing mid-gap is 26% off. Any that it didn't find in the gap (2) count as at its edge. That missed our pass mark, since it lacked over a fifth of the levels. It gave no value for 1 more. The tests of the method as it's run here weren't blind: the calculation, and our rules for which values count, were refined after results on those cases had been seen, though nothing was fitted to them."}, "values": {"stable_charges": null, "transition_levels": null}}, "DD-RSH-CAM": {"method": {"name": "DD-RSH-CAM supercell at one k-point, with the atoms relaxed from where r²SCAN+rVV10 left them after a search in PBEsol, and corrected for its size", "program": "Our DFT code, after the semilocal runs in VASP 6.6.1, with our own scripts for the search, the relaxations and the size correction", "known_error": "As it's run here, against 9 measured levels of interstitials (all in Si or Ge), this method was 0.23 eV off on average, or 20% of the gap (54% at worst), and mostly too high, where guessing mid-gap is 26% off. Any that it didn't find in the gap (2) count as at its edge. That missed our pass mark, since it lacked over a fifth of the levels. It gave no value for 1 more. The tests of the method as it's run here weren't blind: the calculation, and our rules for which values count, were refined after results on those cases had been seen, though nothing was fitted to them."}, "values": {"stable_charges": null, "transition_levels": null}}}, "explaining_quantities": {"about": "These are for the first supercell, and the charges that came out stable, except those whose energy is only an estimate. Each functional relaxes from the last one's structure, and stops once it's predicted to gain under 8 meV more (16 in r²SCAN, after its first step), so distances may be a few hundredths of an Å off its own minimum, or still the last one's. One k-point can split bonds that should be equal, by as much as 6% for a soft centre in a narrow gap, and so a splitting of that size doesn't show a real distortion. A guest's move off its site may be false too. Orbitals are Kohn–Sham ones at the supercell's one k-point, which misses the band edges, and count from that functional's own valence-band top with no correction for the cell's charge, so they aren't transition levels. The nearest atoms needn't all be bonded.", "host_band_edges_on_r²SCAN+rVV10's_structure_with_the_mean_potentials_aligned": {"r²SCAN+rVV10": {"valence_band_top_eV": 0.0, "conduction_band_bottom_eV": 1.24}, "HSE06": {"conduction_band_bottom_eV": 1.43}}, "r²SCAN+rVV10": {"moments_and_shares": "within VASP's atomic spheres", "by_charge": {"0": {"is_settled": false, "nearest_atoms_Å": {"Ge": [3.09, 3.09, 3.1, 3.62, 3.63], "Se": [3.12, 3.19, 3.49], "S": [3.14, 3.17, 3.29, 3.6]}, "largest_move_of_a_host_atom_Å": 2.72, "the_cell's_moment_μB": 0, "highest_filled_orbital": {"eV": 0.08, "percent_on_the_guest": 0}, "lowest_empty_orbital": {"eV": 1.39, "percent_on_the_guest": 0}}, "-2": {"is_settled": false, "nearest_atoms_Å": {"Ge": [3.0, 3.01, 3.12, 3.62], "Se": [3.14], "S": [3.15, 3.19, 3.25, 3.26, 3.33, 3.34]}, "largest_move_of_a_host_atom_Å": 2.6, "the_cell's_moment_μB": 0, "highest_filled_orbital": {"eV": 0.33, "percent_on_the_guest": 0}, "lowest_empty_orbital": {"eV": 1.32, "percent_on_the_guest": 1}}}}, "HSE06": {"moments_and_shares": "Hirshfeld's and Voronoi's, in our DFT code", "by_charge": {"0": {"is_settled": false, "nearest_atoms_Å": {"Ge": [3.08, 3.1, 3.1, 3.64, 3.65], "Se": [3.15, 3.19, 3.5], "S": [3.17, 3.19, 3.31, 3.58]}, "largest_move_of_a_host_atom_Å": 2.71, "the_cell's_moment_μB": 0, "highest_filled_orbital": {"eV": 0.09, "percent_on_the_guest": 0}, "lowest_empty_orbital": {"eV": 1.8, "percent_on_the_guest": 0}}, "-2": {"is_settled": false, "nearest_atoms_Å": {"Ge": [3.0, 3.02, 3.14, 3.63], "Se": [3.16], "S": [3.17, 3.21, 3.26, 3.27, 3.34, 3.34]}, "largest_move_of_a_host_atom_Å": 2.61, "the_cell's_moment_μB": 0, "highest_filled_orbital": {"eV": 0.39, "percent_on_the_guest": 0}, "lowest_empty_orbital": {"eV": 1.72, "percent_on_the_guest": 0}}}}, "DD-RSH-CAM": {"moments_and_shares": "Hirshfeld's and Voronoi's, in our DFT code", "by_charge": {"0": {"is_settled": false, "nearest_atoms_Å": {"Ge": [3.08, 3.1, 3.11, 3.63, 3.64], "Se": [3.15, 3.19, 3.51], "S": [3.17, 3.19, 3.31, 3.59]}, "largest_move_of_a_host_atom_Å": 2.71, "the_cell's_moment_μB": 0, "highest_filled_orbital": {"eV": 0.1, "percent_on_the_guest": 0}, "lowest_empty_orbital": {"eV": 1.76, "percent_on_the_guest": 0}}, "-2": {"is_settled": false, "nearest_atoms_Å": {"Ge": [3.01, 3.02, 3.14, 3.62], "Se": [3.16], "S": [3.16, 3.21, 3.26, 3.27, 3.34, 3.34]}, "largest_move_of_a_host_atom_Å": 2.62, "the_cell's_moment_μB": 0, "highest_filled_orbital": {"eV": 0.38, "percent_on_the_guest": 0}, "lowest_empty_orbital": {"eV": 1.68, "percent_on_the_guest": 0}}}}}, "structure": {"host": {"relaxed_in": "r²SCAN+rVV10", "relaxed_by": "our DFT code", "cell": {"a": 5.773, "b": 5.773, "c": 11.269, "alpha": 101.96, "beta": 101.63, "gamma": 101.46}, "sites": [["Ge", "2i", 0.1141, 0.2519, 0.1172], ["Ge", "2i", 0.2436, 0.6238, 0.6297], ["Ge", "2i", 0.2426, 0.8629, 0.371], ["Ge", "2i", 0.3783, 0.2491, 0.8775], ["Se", "2i", 0.299, 0.2985, 0.3499], ["S", "2i", 0.1939, 0.2135, 0.657], ["S", "2i", 0.2077, 0.6946, 0.1495], ["S", "2i", 0.2966, 0.8087, 0.8512]], "starting_structure": "an ordered model of a disordered alloy, made by putting other elements into a structure from the Materials Project or the Crystallography Open Database and relaxing it with the learned potential PET-OMat"}, "defect_in_r²SCAN+rVV10": {"supercell_vectors_Å": [[2.353, -11.303, 0.0], [-11.546, -0.059, -0.001], [-3.515, 2.827, -10.665]], "the_16_nearest_atoms_from_the_guest_by_charge_Å": {"0, not settled": [["Ge", -0.66, -1.94, 2.31], ["Ge", 1.72, 0.99, 2.37], ["Ge", -2.57, 1.72, 0.25], ["Se", 0.6, -2.94, -0.87], ["S", 2.98, -0.15, -0.98], ["S", 0.03, -0.13, -3.17], ["Se", -0.71, 2.97, -0.91], ["S", -3.07, -0.07, -1.18], ["Se", 1.83, -1.53, 2.56], ["S", -1.69, 1.31, 2.9], ["Ge", -2.67, -2.37, -0.57], ["Ge", 1.84, 3.08, -0.56], ["Ge", 3.07, -2.51, -0.58], ["Ge", 2.36, 0.25, -3.36], ["Ge", 0.11, -2.5, -3.36], ["S", 2.21, 2.7, -2.94]], "-2, not settled": [["Ge", -1.79, -0.99, 2.19], ["Ge", 0.63, 2.05, 2.12], ["Ge", 2.35, 0.72, -1.93], ["Se", 0.07, 0.15, -3.13], ["S", 0.54, -2.98, -0.85], ["S", -3.05, 0.2, -0.89], ["S", -0.8, 3.0, -0.95], ["S", 1.67, -1.28, 2.49], ["S", -1.79, 1.48, 2.38], ["S", 3.3, -0.43, -0.29], ["Ge", -1.79, -3.1, -0.54], ["Ge", 2.27, 2.97, -0.77], ["Ge", -2.52, -0.23, -3.14], ["Ge", -3.14, 2.55, -0.6], ["Ge", -0.37, 2.7, -3.34], ["Ge", 0.86, -3.0, -3.16]]}}}, "notes": {"on all the methods": ["Where this defect is negative, the Ar atom itself probably stays neutral, and the carriers lie mostly on the host's atoms, so those levels aren't Ar's own. It wasn't tested whether the same distortion would hold them without the Ar, and no barrier to it was calculated.", "Charges from +2 to −2 were calculated, in a supercell of 64 atoms whose images lie 11.5 Å apart. There, at one mean-value k-point, away from Γ, VASP relaxed 64 defect structures with PBEsol, and then, with r²SCAN+rVV10, the best at each charge that the defect held. A relaxation stops, often at its first step in the second functional, once it is predicted to gain under 4 meV more in the first or 8 meV in the second (16 after its first step), and that gain is counted. One that runs out of steps may have up to 50 meV left. The size correction (after Kumagai and Oba) uses a static permittivity of 17 to 21 by axis.", "At a charge of +2 at least one starting structure didn't settle, or moved atoms too far out for this cell, and is left out.", "Only its likeliest places were calculated, so a lower one may have been missed.", "A guest that takes a host atom's site, and leaves that atom between the others, can count as this defect too, but the search often misses such forms. The values aren't compared with those of the two as separate defects, which may cost less.", "At a charge of −2 it has in effect taken one Ge's site in the first supercell, so the atom without a site is the host's.", "At a charge of 0 it has pushed one Ge so far that it may have taken that atom's site, and left that atom as the interstitial. The two may then cost less apart.", "Only the nearest neighbours are listed, so longer bonds may be left out.", "Every value leaves out spin–orbit coupling, which in r²SCAN+rVV10 hardly changes the host's gap.", "The host was relaxed with its symmetry kept. On a coarser k-mesh that both codes took, VASP's gap with the supercell's PAW files differs from our DFT code's in HSE06 by +0.005 eV (+0.3%), and in DD-RSH-CAM by +0.045 eV (+2.9%). The conduction-band bottom is set by our DFT code's gap, so depths below it from VASP's cells would change by as much against VASP's own.", "DD-RSH-CAM's share of exact exchange comes from the electronic permittivity in r²SCAN, and wasn't made self-consistent. Fitted to the screening in the random-phase approximation on r²SCAN's bands, its inverse range is 1.26 Å⁻¹.", "The search can miss a lower structure. In the quickest 59 settled defects of a random sample, twelve further random starting structures at each charge that they held lowered the least energy at some Fermi level by over 0.1 eV in 8, in r²SCAN's first supercell, and by up to 1.3 eV (26% of that gap). This record's search had no such random structures.", "These energies are the first supercell's alone, at one k-point. ", "To scale any error here, 0.1 eV is 6.2% of this crystal's gap in HSE06. The tests and other runs of ours that the methods' notes cite mostly used earlier builds of the programs."], "on r²SCAN+rVV10": ["The band edges are HSE06's, by our DFT code, 1.6 eV apart, with the top placed by VASP. Aligned by the mean electrostatic potential, HSE06's valence-band top lies 0.19 eV below r²SCAN+rVV10's, and its conduction-band bottom 0.19 eV above r²SCAN+rVV10's, whose gap is 1.24 eV with the supercell's settings. Unless it is said below, a deep level stays put while those edges move, so its depth changes by that edge's shift.", "The defect's levels aren't settled, since at a charge of +2 a rearrangement reached the far half of the cell. Started from the same rearrangement, the perfect supercell gains nothing that matters in PBEsol, so the rearrangement is the defect's own, and reaches too far for this cell.", "The study goes on without counting those runs of the defect, so none of the numbers below is settled. That leaves no calculated state at a charge of +2, though one there may be stable. It may lie far lower, so any formation energy below may be far too high, and any charge beyond those that were calculated is a guess. As the Fermi level rises through the gap, the defect's charge goes from 0 to −2. (0/−2) lies 1.15 eV above the valence-band top and 0.46 eV below the conduction-band bottom. It takes more than one electron at once (negative U), and there the charge −1 lies 0.32 eV higher.", "At a charge of 0, it has 5 Ge at 3.09 to 3.63 Å, 3 Se at 3.12 to 3.49 Å and 4 S at 3.14 to 3.60 Å, and one Ge atom has moved 2.7 Å away from it. At a charge of −2, it has 4 Ge at 3.00 to 3.62 Å, 1 Se at 3.14 Å and 6 S at 3.15 to 3.34 Å, and one Ge atom has moved 2.6 Å away from it.", "Formation energy, not settled: 2.58 eV with the Fermi level in mid-gap (2.58 eV at the valence-band top and 1.65 eV at the conduction-band bottom), under the conditions of growth that favour the defect most, with a chemical potential, counted from the element at 0 K, of 0.00 eV for Ar, in equilibrium with elemental Ar.", "At a charge of −2 the defect can capture a hole from the valence-band top, which frees 0.84 eV. Its luminescence isn't settled, since its levels aren't, so these numbers are only for information. The atoms then move, by 3.0 amu^½ Å in mass-weighted distance, and give 0.18 eV to phonons, so the emission peaks at 0.66 eV. Of that relaxation, 0.03 eV is the correction for the cell's size, mostly for the ions' polarisation beyond it. The motion and its forces are only those within the cell. By the forces that set off that motion, the phonons' mean energy is 19 meV, and so the Huang–Rhys factor is 9.4. That makes the band 0.14 eV wide at half its height in the cold, and 0.23 eV at 300 K. The two states' parabolas cross 0.62 eV up, which is the classical barrier to capture without light. Any error in HSE06's gap passes into these energies. This capture is at the level (−1/−2), 0.84 eV above the valence-band top and 0.78 eV below the conduction-band bottom. That isn't among the levels above, since the state at a charge of −1 misses being stable by 0.32 eV where it comes nearest. In that state, with one unpaired electron and 54% of the atoms' spin on three Ge, one S and one Se, it has 4 Ge at 3.00 to 3.61 Å, 1 Se at 3.15 Å and 6 S at 3.16 to 3.32 Å, and one Ge atom has moved 2.6 Å away from it.", "These further numbers aren't settled. A state at a charge of +2 isn't counted, since a rearrangement reached the far half of the cell. If it is counted, then by r²SCAN+rVV10's own states, at +2, +1, 0, −1 and −2, (+2/0) lies 0.34 eV above the valence-band top.", "The chemical potentials rest on energies at 0 K in r²SCAN+rVV10, by our DFT code, of the elements, the host and any competing phases, each relaxed within its symmetry and searched for lower magnetic states in small cells. Those phases were picked from lists of known and predicted crystals by earlier calculations and learned potentials' estimates, so one may have been missed. Unmeasured cells that seem to be only the host with a little of the guest weren't counted."], "on HSE06": ["The defect's levels aren't settled, since at a charge of +2 a rearrangement reached the far half of the cell. Started from the same rearrangement, the perfect supercell gains nothing that matters in PBEsol, so the rearrangement is the defect's own, and reaches too far for this cell. The study goes on without counting those runs of the defect, so none of the numbers below is settled. That leaves no calculated state at a charge of +2, though one there may be stable. It may lie far lower, so any formation energy below may be far too high, and any charge beyond those that were calculated is a guess.", "Our DFT code then relaxed the perfect cell and five of the defect's structures in HSE06, on the same lattice but without dispersion forces. The perfect cell's atoms moved by up to 0.02 Å, which gained 0.02 eV, and the defect's structures were given the same moves beforehand. The valence-band top and the gap of 1.64 eV are HSE06's by our DFT code for the crystal's own cell, whose atoms were relaxed likewise, but on a k-mesh and with its symmetry kept. That widened the gap by 0.02 eV.", "At each structure's end our DFT code searched for a lower electronic state, with the net spin free. The atoms were held in that search, so it can miss a state that is lower only once they have moved. For the states that count it found none more than 0.03 eV lower.", "As the Fermi level rises through the gap, the defect's charge goes from 0 to −2. (0/−2) lies 1.24 eV above the valence-band top and 0.39 eV below the conduction-band bottom. It takes more than one electron at once (negative U), and there the charge −1 lies 0.39 eV higher.", "Counting from the valence-band top, the study from r²SCAN+rVV10's energies, in HSE06's gap of 1.62 eV on r²SCAN's structure, has (0/−2) at 1.15 eV.", "At a charge of 0, it has 5 Ge at 3.08 to 3.65 Å, 3 Se at 3.15 to 3.50 Å and 4 S at 3.17 to 3.58 Å, and one Ge atom has moved 2.7 Å away from it. At a charge of −2, it has 4 Ge at 3.00 to 3.63 Å, 1 Se at 3.16 Å and 6 S at 3.17 to 3.34 Å, and one Ge atom has moved 2.6 Å away from it.", "The defect's own relaxation in HSE06 gained 0.02 eV at 0, 0.02 eV at −1 and 0.02 eV at −2.", "At a charge of −2 the defect can capture a hole from the valence-band top, which frees 0.85 eV. Its luminescence isn't settled, since its levels aren't, so these numbers are only for information. The atoms then move, by 3.2 amu^½ Å in mass-weighted distance, and give 0.20 eV to phonons, so the emission peaks at 0.65 eV. Of that relaxation, 0.03 eV is the correction for the cell's size, mostly for the ions' polarisation beyond it. The motion and its forces are only those within the cell. By the forces that set off that motion, the phonons' mean energy is 19 meV, and so the Huang–Rhys factor is 10. That makes the band 0.15 eV wide at half its height in the cold, and 0.24 eV at 300 K. The two states' parabolas cross 0.54 eV up, which is the classical barrier to capture without light. Any error in HSE06's gap passes into these energies. This capture is at the level (−1/−2), 0.85 eV above the valence-band top and 0.79 eV below the conduction-band bottom. That isn't among the levels above, since the state at a charge of −1 misses being stable by 0.39 eV where it comes nearest. In that state, with one unpaired electron and 45% of the atoms' spin on three Ge and one Se, it has 4 Ge at 3.01 to 3.62 Å, 1 Se at 3.16 Å and 6 S at 3.17 to 3.35 Å, and one Ge atom has moved 2.6 Å away from it.", "These further numbers aren't settled. A state at a charge of +2 isn't counted, since a rearrangement reached the far half of the cell before the hybrid's own relaxation. A state at a charge of +1 isn't counted, since a carrier is held only weakly or loosely, and a distortion that wasn't calculated might trap it. If they are counted, then by HSE06's own states, at +2, +1, 0, −1 and −2, (+2/0) lies 0.39 eV above the valence-band top, and the uncounted state at a charge of +1 misses being stable by 0.16 eV. The energy of so spread a hole depends on the cell. At its one k-point, the perfect crystal's highest filled level lies 0.21 eV below the valence-band top, and the hole gains up to 0.09 eV by exchange with itself."], "on DD-RSH-CAM": ["The defect's levels aren't settled, since at a charge of +2 a rearrangement reached the far half of the cell. Started from the same rearrangement, the perfect supercell gains nothing that matters in PBEsol, so the rearrangement is the defect's own, and reaches too far for this cell. The study goes on without counting those runs of the defect, so none of the numbers below is settled. That leaves no calculated state at a charge of +2, though one there may be stable. It may lie far lower, so any formation energy below may be far too high, and any charge beyond those that were calculated is a guess.", "Our DFT code then relaxed the perfect cell and five of the defect's structures in DD-RSH-CAM, on the same lattice but without dispersion forces. The perfect cell's atoms moved by up to 0.01 Å, which gained 0.01 eV, and the defect's structures were given the same moves beforehand. The valence-band top and the gap of 1.57 eV are DD-RSH-CAM's by our DFT code for the crystal's own cell, whose atoms were relaxed likewise, but on a k-mesh and with its symmetry kept. That widened the gap by 0.01 eV. DD-RSH-CAM's share of exact exchange falls from 100% at short range to 9% at long range, which is the inverse of the crystal's electronic permittivity, and is half way between at 0.4 Å.", "At each structure's end our DFT code searched for a lower electronic state, with the net spin free. The atoms were held in that search, so it can miss a state that is lower only once they have moved. For the states that count it found none more than 0.03 eV lower.", "As the Fermi level rises through the gap, the defect's charge goes from 0 to −2. (0/−2) lies 1.24 eV above the valence-band top and 0.33 eV below the conduction-band bottom. It takes more than one electron at once (negative U), and there the charge −1 lies 0.37 eV higher.", "Counting from the valence-band top, the study from r²SCAN+rVV10's energies, in HSE06's gap of 1.6 eV, has (0/−2) at 1.15 eV. That puts (0/−2) 0.46 eV below HSE06's conduction-band bottom.", "At a charge of 0, it has 5 Ge at 3.08 to 3.64 Å, 3 Se at 3.15 to 3.51 Å and 4 S at 3.17 to 3.59 Å, and one Ge atom has moved 2.7 Å away from it. At a charge of −2, it has 4 Ge at 3.01 to 3.62 Å, 1 Se at 3.16 Å and 6 S at 3.16 to 3.34 Å, and one Ge atom has moved 2.6 Å away from it.", "The defect's own relaxation in DD-RSH-CAM gained 0.02 eV at 0, 0.02 eV at −1 and 0.02 eV at −2.", "At a charge of −2 the defect can capture a hole from the valence-band top, which frees 0.87 eV. Its luminescence isn't settled, since its levels aren't, so these numbers are only for information. The atoms then move, by 3.1 amu^½ Å in mass-weighted distance, and give 0.19 eV to phonons, so the emission peaks at 0.69 eV. Of that relaxation, 0.03 eV is the correction for the cell's size, mostly for the ions' polarisation beyond it. The motion and its forces are only those within the cell. By the forces that set off that motion, the phonons' mean energy is 19 meV, and so the Huang–Rhys factor is 9.9. That makes the band 0.14 eV wide at half its height in the cold, and 0.24 eV at 300 K. The two states' parabolas cross 0.63 eV up, which is the classical barrier to capture without light. Any error in DD-RSH-CAM's gap passes into these energies. This capture is at the level (−1/−2), 0.87 eV above the valence-band top and 0.70 eV below the conduction-band bottom. That isn't among the levels above, since the state at a charge of −1 misses being stable by 0.37 eV where it comes nearest. In that state, with one unpaired electron and 43% of the atoms' spin on three Ge and one Se, it has 4 Ge at 3.02 to 3.61 Å, 1 Se at 3.16 Å and 6 S at 3.17 to 3.35 Å, and one Ge atom has moved 2.7 Å away from it.", "These further numbers aren't settled. A state at a charge of +2 isn't counted, since a rearrangement reached the far half of the cell before the hybrid's own relaxation. A state at a charge of +1 isn't counted, since a carrier is held only weakly or loosely, and a distortion that wasn't calculated might trap it. If they are counted, then by DD-RSH-CAM's own states, at +2, +1, 0, −1 and −2, (+2/0) lies 0.41 eV above the valence-band top, and the uncounted state at a charge of +1 misses being stable by 0.13 eV. The energy of so spread a hole depends on the cell. At its one k-point, the perfect crystal's highest filled level lies 0.20 eV below the valence-band top, and the hole gains up to 0.15 eV by exchange with itself."]}, "run_times": ["HSE06 single point, with a search for lower states, in our DFT code, 2 runs (64 to 65 atoms): 227 to 525 s each on 8 vCPUs (AMD EPYC, Intel Xeon).", "HSE06 relaxation, with a search for lower states, in our DFT code, 6 runs (64 to 65 atoms): 310 to 754 s each on 8 vCPUs (AMD EPYC, Intel Xeon).", "HSE06 band edges of the host in our DFT code, 2 runs (16 atoms): 45 to 98 s each on 16 vCPUs (Intel Xeon).", "HSE06 relaxation of the host's own cell in our DFT code (16 atoms): 64 s on 8 vCPUs (Intel Xeon).", "DD-RSH-CAM single point, with a search for lower states, in our DFT code, 2 runs (64 to 65 atoms): 290 to 594 s each on 8 vCPUs (AMD EPYC, Intel Xeon).", "DD-RSH-CAM relaxation, with a search for lower states, in our DFT code, 6 runs (64 to 65 atoms): 480 to 2,203 s each on 8 vCPUs (AMD EPYC, Intel Xeon).", "DD-RSH-CAM band edges of the host in our DFT code, 2 runs (16 atoms): 66 to 135 s each on 16 vCPUs (Intel Xeon).", "DD-RSH-CAM relaxation of the host's own cell in our DFT code (16 atoms): 215 s on 8 vCPUs (Intel Xeon)."]}